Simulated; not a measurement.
{"material": "P-4m2 AlInP₂(100) [zincblende (110)] on R-3c GaF₃(10-14)", "family": "junctions of semiconductors and insulators", "design": {"substrate": "GaF3", "film": "AlInP2", "fit": 1}, "method": "One abrupt interface between two stoichiometric slabs in vacuum, at 0 K, with the film strained to the substrate. Indices are on the axes of each space group's standard setting. Each crystal was relaxed beforehand in r²SCAN+rVV10 in VASP. The learned potential PET-MAD ranked its faces and endings, and with D3 chose the arrangement, and but for magnetic metals and some other magnets set the film's thinning and inner displacements and each slab's far face, which DFT holds as they are. r²SCAN+rVV10 in our DFT code (PAW, 480 eV, dipole correction) relaxed up to 6 Å on each side of the interface, and the same atoms of each slab alone, for up to three pairs of endings. The values are those of the pair with the highest work of separation less the cost of its two cuts, which is the potential's less what the bare slabs gain in DFT. Band edges are those of the unstrained bulk crystals in HSE06, plus any spin–orbit shift from r²SCAN in VASP, lined up by the atoms' potentials in each slab's middle, and followed to the interface along any field there.", "check_against_measurements": {"summary": "The valence offsets were compared with published measurements on 103 pairs, whatever face was measured, and the conduction offsets on 40, many of them derived from measured gaps. They were 0.91 and 0.93 eV off (root mean square). Half of the valence offsets were within 0.38 eV, but 19 missed by over 1 eV, and the worst by 3.9 eV. Sorted afterwards, those with a face that is said to be made neutral by a partly filled plane, or with a warning of a field, did no better than predicting no change, and those with a gap of over 6 eV were about 1.2 eV off. The work and the dipole are unchecked. About a fifth of the library was added after this comparison: most of its magnets, ordered alloys and semimetals, every crystal of over 24 atoms, and those with Pr, Nd or a noble gas.", "properties": {"valence offset": {"bar": "missed, with a mean error in a change of 0.92 eV, against a bar of 0.35 and 1.76 for predicting no change", "least_change_taken_as_resolved": "0.95 eV"}, "conduction offset": {"bar": "missed, with a mean error in a change of 0.70 eV, against a bar of 0.35 and 1.42 for predicting no change", "least_change_taken_as_resolved": "0.95 eV"}}}, "known_limit": "Our DFT code often warns that a k-mesh, which is shifted off Γ, lacks the crystal's symmetry. For 107 bulk crystals with that warning, the HSE06 gaps were within 0.1 eV of VASP's. Its effect on the slabs is untested.", "warnings": ["Under this face, AlInP₂'s ordered cell has planes with unlike shares of In and Al, where a random alloy's are alike. So its bare levels and the values belong to this ordering and ending, and needn't be the alloy's.", "AlInP₂ is a small ordered cell, which stands for a crystal whose mixed atoms are usually disordered. Its gap and band edges may differ from a random one's by a few tenths of an eV.", "Nothing tests how far the two crystals would react in time, or whether this interface could be grown. Other faces, endings or oxygen contents can give very different values."], "caution": "Some of these results are doubtful; see the notes after them.", "substrate": {"formula": "GaF3", "space_group": "R-3c", "lattice_lengths_A": [4.829, 4.829, 13.186], "face": "(10-14)", "cells_in_the_ending": 1, "outer_planes_before_relaxing": "F₂, Ga₂F₂ at 0.9 Å, F₂ at 1.9 Å, F₂ at 2.6 Å", "on_the_relaxed_bare_face": "each element's outermost atom lies at a depth of 0.0 Å for F and 1.5 Å for Ga", "hse06_gap_eV": 7.76, "r2scan_rvv10_gap_without_spin_orbit_coupling_eV": 6.19, "spin_orbit_coupling_included": true, "bare_ionisation_energy_eV": 13.58, "bare_electron_affinity_eV": 5.82}, "film": {"formula": "AlInP2", "space_group": "P-4m2", "lattice_lengths_A": [4.0, 4.0, 5.688], "face": "(100)", "cells_in_the_ending": 1, "outer_planes_before_relaxing": "AlP, InP at 2.0 Å", "on_the_relaxed_bare_face": "each element's outermost atom lies at a depth of 0.0 Å for P, 0.7 Å for Al and 2.1 Å for In", "note": "The lattice lengths are the unstrained crystal's, and the bare levels the strained film's.", "hse06_gap_eV": 2.19, "r2scan_rvv10_gap_without_spin_orbit_coupling_eV": 1.84, "spin_orbit_coupling_included": true, "bare_ionisation_energy_eV": 5.95, "bare_electron_affinity_eV": 3.76}, "fit": "3 cells of AlInP₂(100) on 2 of GaF₃(10-14), with [011] along [20-2-1], in 68.6 Å² and 172 atoms; the film is strained by +2.1% and −1.6% in the plane and −0.1% along its normal", "values": {"valence_offset_eV": 5.71, "conduction_offset_eV": 0.14, "work_of_separation_J_per_m2": 1.48, "shortest_distance_across_A": 1.77, "interface_dipole_eV": -1.92, "alignment": "between types I and II, as the two conduction edges are nearly level"}, "standard_errors": {}, "definitions": {"valence_offset_eV": "The film's valence edge less the substrate's.", "conduction_offset_eV": "The film's conduction edge less the substrate's.", "work_of_separation_J_per_m2": "The energy to part the interface into two relaxed slabs, with the film still strained.", "shortest_distance_across_A": "The shortest distance between an atom of the substrate and one of the film.", "interface_dipole_eV": "How far joining raises the film's levels against the substrate's, from where a common vacuum level puts them."}, "search": ["the learned potential PET-MAD, with D3's dispersion, relaxed 32 placings of 2 pairs of endings, and has a work of separation of 1.55 J/m² for this one", "GaF₃ ends, before relaxing and in one cell of its face, in F₂, Ga₂F₂ at 0.9 Å, F₂ at 1.9 Å, F₂ at 2.6 Å", "AlInP₂ ends, before relaxing and in one cell of its face, in AlP, InP at 2.0 Å", "AlInP₂'s indices are on its ordered cell's axes, and its (100) is the (110) face of its parent zincblende"], "other_endings": ["in the same DFT with AlInP₂ ending in InP, AlP at 2.0 Å, which ranks 0.68 J/m² behind: valence offset +5.46 eV, conduction offset −0.12 eV, dipole −2.33 eV and work of separation 0.80 J/m², with a bare ionisation energy of 5.79 eV for AlInP₂ and In–F nearest across (its joined cell's furthest atom, of F, moved 1.94 Å; less sure, for a rearranged joined cell)"], "bonding": "shortest distance across 1.77 Å (Al–F, the film's atom first); contacts within 1.17 times their covalent radii and 0.7 Å of both atoms' shortest: Al–F 4.4 per nm² at 1.77–1.80 Å, P–Ga 2.9 per nm² at 2.33–2.40 Å", "structure": {"cell_A": [[0.0, 7.1, 0.0], [-9.658, 0.0, 0.0], [0.0, 0.0, 51.2]], "symbols": "F F Ga Ga F F F F F F Ga Ga F F F F F F Ga Ga F F F F F F Ga Ga F F F F F F Ga Ga F F F F F F Ga Ga F F F F F F Ga Ga F F F F F F Ga Ga F F F F F F Ga Ga F F F F F F Ga Ga F F F F F F Ga Ga F F F F F F Ga Ga F F F F F F Ga Ga F F F F F F Ga Ga F F F F In P Al P In P Al P In P Al P In P Al P In P Al P In P Al P In P Al P In P Al P In P Al P In P Al P In P Al P In P Al P In P Al P In P Al P In P Al P", "substrate_atoms": 112, "positions_from_the_learned_potential_A": [[-3.94, 5.49, 6.83], [-0.92, 1.96, 6.86], [-4.88, 1.6, 8.32], [-4.78, 5.15, 8.31], [-4.16, 3.36, 8.42], [-0.65, 6.91, 8.41], [-1.53, 4.6, 9.15], [-3.29, 1.05, 9.15], [-0.93, 1.95, 9.94], [-3.89, 5.5, 9.92], [-2.39, 4.88, 10.85], [-2.44, 1.33, 10.85], [-1.77, 6.67, 10.88], [-3.06, 3.12, 10.87], [-3.97, 0.76, 11.78], [-0.86, 4.31, 11.78], [-3.29, 5.19, 12.49], [-1.54, 1.64, 12.49], [-4.83, 1.06, 13.44], [-4.83, 4.61, 13.44], [-4.17, 2.84, 13.44], [-0.66, 6.39, 13.44], [-1.54, 4.03, 14.38], [-3.29, 0.48, 14.38], [-0.88, 1.38, 15.08], [-3.95, 4.93, 15.08], [-2.41, 4.35, 16.03], [-2.41, 0.8, 16.03], [-1.76, 6.12, 16.03], [-3.07, 2.57, 16.03], [-3.95, 0.22, 16.97], [-0.88, 3.77, 16.97], [-3.29, 4.66, 17.67], [-1.54, 1.11, 17.67], [-4.83, 0.53, 18.61], [-4.83, 4.08, 18.61], [-4.17, 2.31, 18.61], [-0.66, 5.86, 18.61], [-1.55, 3.49, 19.52], [-3.27, 7.04, 19.5], [-0.88, 0.85, 20.27], [-4.01, 4.42, 20.29], [-2.46, 3.81, 21.1], [-2.42, 0.26, 21.12], [-1.76, 5.57, 21.15], [-3.1, 2.04, 21.17], [-4.0, 6.81, 21.98], [-0.92, 3.09, 22.01], [-3.15, 4.13, 22.86], [-1.62, 0.57, 22.82], [-4.67, 0.04, 23.69], [-4.68, 3.8, 23.86], [-4.16, 1.88, 23.83], [-0.67, 5.19, 23.55], [-1.03, 3.37, 25.15], [-3.25, 6.36, 24.47], [-8.77, 5.49, 6.83], [-5.75, 1.96, 6.86], [-0.05, 1.6, 8.32], [-9.6, 5.15, 8.31], [-8.99, 3.36, 8.42], [-5.48, 6.91, 8.41], [-6.36, 4.6, 9.15], [-8.12, 1.05, 9.15], [-5.76, 1.95, 9.94], [-8.72, 5.5, 9.92], [-7.22, 4.88, 10.85], [-7.27, 1.33, 10.85], [-6.6, 6.67, 10.88], [-7.89, 3.12, 10.87], [-8.8, 0.76, 11.78], [-5.69, 4.31, 11.78], [-8.12, 5.19, 12.49], [-6.37, 1.64, 12.49], [-9.66, 1.06, 13.44], [-9.66, 4.61, 13.44], [-9.0, 2.84, 13.44], [-5.49, 6.39, 13.44], [-6.37, 4.03, 14.38], [-8.12, 0.48, 14.38], [-5.71, 1.38, 15.08], [-8.78, 4.93, 15.08], [-7.24, 4.35, 16.03], [-7.24, 0.8, 16.03], [-6.59, 6.12, 16.03], [-7.9, 2.57, 16.03], [-8.78, 0.22, 16.97], [-5.71, 3.77, 16.97], [-8.12, 4.66, 17.67], [-6.37, 1.11, 17.67], [-9.66, 0.53, 18.61], [-9.66, 4.08, 18.61], [-9.0, 2.31, 18.61], [-5.49, 5.86, 18.61], [-6.33, 3.49, 19.63], [-8.18, 7.07, 19.68], [-5.75, 0.83, 20.27], [-8.78, 4.34, 20.32], [-7.2, 3.82, 21.23], [-7.25, 0.29, 21.29], [-6.63, 5.6, 21.28], [-7.88, 2.08, 21.34], [-8.76, 6.84, 22.34], [-5.71, 3.31, 22.36], [-8.05, 4.06, 22.99], [-6.3, 0.65, 22.9], [-0.22, 7.01, 23.89], [-0.01, 3.46, 23.53], [-9.2, 1.73, 23.86], [-5.59, 5.46, 23.74], [-5.26, 0.39, 25.53], [-8.03, 6.38, 24.84], [-5.27, 5.94, 43.79], [-4.44, 1.1, 44.37], [-5.07, 2.04, 42.29], [-4.22, 4.29, 42.24], [-5.04, 5.6, 40.2], [-4.35, 0.97, 40.25], [-5.06, 2.02, 38.24], [-4.2, 4.27, 38.24], [-5.04, 5.58, 36.24], [-4.34, 0.93, 36.24], [-5.06, 2.02, 34.24], [-4.2, 4.27, 34.24], [-5.04, 5.58, 32.24], [-4.34, 0.93, 32.24], [-5.08, 2.0, 30.29], [-4.23, 4.23, 30.22], [-5.03, 5.44, 28.09], [-4.32, 0.77, 28.43], [-5.32, 1.79, 26.6], [-4.16, 3.87, 26.16], [-8.48, 3.58, 43.79], [-7.66, 5.84, 44.37], [-8.29, 6.77, 42.29], [-7.44, 1.92, 42.24], [-8.26, 3.24, 40.2], [-7.57, 5.7, 40.25], [-8.28, 6.75, 38.24], [-7.42, 1.9, 38.24], [-8.26, 3.21, 36.24], [-7.56, 5.66, 36.24], [-8.28, 6.75, 34.24], [-7.42, 1.9, 34.24], [-8.26, 3.21, 32.24], [-7.56, 5.66, 32.24], [-8.26, 6.78, 30.25], [-7.44, 1.93, 30.26], [-8.28, 3.29, 28.27], [-7.51, 5.71, 28.28], [-8.25, 7.02, 26.46], [-7.54, 2.15, 26.23], [-2.05, 1.21, 43.79], [-1.22, 3.47, 44.37], [-1.85, 4.41, 42.29], [-1.0, 6.65, 42.24], [-1.82, 0.87, 40.2], [-1.13, 3.33, 40.25], [-1.84, 4.39, 38.24], [-0.98, 6.63, 38.24], [-1.82, 0.85, 36.24], [-1.12, 3.3, 36.24], [-1.84, 4.39, 34.24], [-0.98, 6.63, 34.24], [-1.82, 0.85, 32.24], [-1.12, 3.3, 32.24], [-1.87, 4.43, 30.28], [-0.98, 6.67, 30.19], [-1.84, 0.94, 28.15], [-1.14, 3.37, 28.32], [-1.83, 4.44, 26.34], [-0.92, 6.68, 26.18]], "relaxed_positions_A": [[-3.94, 5.49, 6.83], [-0.92, 1.96, 6.86], [-4.88, 1.6, 8.32], [-4.78, 5.15, 8.31], [-4.16, 3.36, 8.42], [-0.65, 6.91, 8.41], [-1.53, 4.6, 9.15], [-3.29, 1.05, 9.15], [-0.93, 1.95, 9.94], [-3.89, 5.5, 9.92], [-2.39, 4.88, 10.85], [-2.44, 1.33, 10.85], [-1.77, 6.67, 10.88], [-3.06, 3.12, 10.87], [-3.97, 0.76, 11.78], [-0.86, 4.31, 11.78], [-3.29, 5.19, 12.49], [-1.54, 1.64, 12.49], [-4.83, 1.06, 13.44], [-4.83, 4.61, 13.44], [-4.17, 2.84, 13.44], [-0.66, 6.39, 13.44], [-1.54, 4.03, 14.38], [-3.29, 0.48, 14.38], [-0.88, 1.38, 15.08], [-3.95, 4.93, 15.08], [-2.41, 4.35, 16.03], [-2.41, 0.8, 16.03], [-1.76, 6.12, 16.03], [-3.07, 2.57, 16.03], [-3.95, 0.22, 16.97], [-0.88, 3.77, 16.97], [-3.29, 4.66, 17.67], [-1.54, 1.11, 17.67], [-4.83, 0.53, 18.61], [-4.83, 4.08, 18.61], [-4.17, 2.31, 18.61], [-0.66, 5.86, 18.61], [-1.55, 3.5, 19.51], [-3.28, 7.05, 19.49], [-0.89, 0.86, 20.24], [-3.98, 4.41, 20.26], [-2.43, 3.81, 21.13], [-2.43, 0.26, 21.13], [-1.77, 5.58, 21.13], [-3.09, 2.05, 21.14], [-4.02, 6.84, 21.95], [-0.91, 3.11, 22.03], [-3.18, 4.16, 22.82], [-1.6, 0.55, 22.79], [-4.69, 0.06, 23.69], [-4.69, 3.83, 23.88], [-4.16, 1.89, 23.77], [-0.63, 5.18, 23.53], [-1.08, 3.35, 25.13], [-3.27, 6.36, 24.42], [-8.77, 5.49, 6.83], [-5.75, 1.96, 6.86], [-0.05, 1.6, 8.32], [-9.6, 5.15, 8.31], [-8.99, 3.36, 8.42], [-5.48, 6.91, 8.41], [-6.36, 4.6, 9.15], [-8.12, 1.05, 9.15], [-5.76, 1.95, 9.94], [-8.72, 5.5, 9.92], [-7.22, 4.88, 10.85], [-7.27, 1.33, 10.85], [-6.6, 6.67, 10.88], [-7.89, 3.12, 10.87], [-8.8, 0.76, 11.78], [-5.69, 4.31, 11.78], [-8.12, 5.19, 12.49], [-6.37, 1.64, 12.49], [-9.66, 1.06, 13.44], [-9.66, 4.61, 13.44], [-9.0, 2.84, 13.44], [-5.49, 6.39, 13.44], [-6.37, 4.03, 14.38], [-8.12, 0.48, 14.38], [-5.71, 1.38, 15.08], [-8.78, 4.93, 15.08], [-7.24, 4.35, 16.03], [-7.24, 0.8, 16.03], [-6.59, 6.12, 16.03], [-7.9, 2.57, 16.03], [-8.78, 0.22, 16.97], [-5.71, 3.77, 16.97], [-8.12, 4.66, 17.67], [-6.37, 1.11, 17.67], [-9.66, 0.53, 18.61], [-9.66, 4.08, 18.61], [-9.0, 2.31, 18.61], [-5.49, 5.86, 18.61], [-6.34, 3.51, 19.6], [-8.17, 7.08, 19.63], [-5.76, 0.83, 20.24], [-8.76, 4.35, 20.28], [-7.18, 3.83, 21.24], [-7.27, 0.29, 21.29], [-6.63, 5.61, 21.22], [-7.87, 2.08, 21.27], [-8.77, 6.83, 22.3], [-5.69, 3.34, 22.31], [-8.04, 4.07, 22.95], [-6.32, 0.67, 22.87], [-0.22, 7.0, 23.92], [0.01, 3.46, 23.58], [-9.19, 1.71, 23.78], [-5.59, 5.48, 23.68], [-5.3, 0.42, 25.49], [-8.06, 6.41, 24.81], [-5.3, 5.96, 43.81], [-4.47, 1.12, 44.39], [-5.1, 2.06, 42.31], [-4.25, 4.31, 42.26], [-5.07, 5.63, 40.22], [-4.38, 0.99, 40.27], [-5.09, 2.04, 38.26], [-4.23, 4.29, 38.26], [-5.07, 5.6, 36.26], [-4.37, 0.95, 36.26], [-5.09, 2.04, 34.26], [-4.23, 4.29, 34.26], [-5.07, 5.6, 32.26], [-4.37, 0.95, 32.26], [-5.11, 2.01, 30.3], [-4.26, 4.26, 30.22], [-5.06, 5.46, 28.11], [-4.36, 0.79, 28.42], [-5.37, 1.81, 26.58], [-4.19, 3.88, 26.16], [-8.52, 3.6, 43.81], [-7.69, 5.86, 44.39], [-8.32, 6.79, 42.31], [-7.47, 1.94, 42.26], [-8.29, 3.26, 40.22], [-7.6, 5.72, 40.27], [-8.31, 6.77, 38.26], [-7.45, 1.92, 38.26], [-8.29, 3.24, 36.26], [-7.59, 5.69, 36.26], [-8.31, 6.77, 34.26], [-7.45, 1.92, 34.26], [-8.29, 3.24, 32.26], [-7.59, 5.69, 32.26], [-8.29, 6.8, 30.27], [-7.48, 1.96, 30.26], [-8.3, 3.31, 28.26], [-7.55, 5.74, 28.28], [-8.29, 7.04, 26.45], [-7.61, 2.2, 26.17], [-2.08, 1.23, 43.81], [-1.26, 3.49, 44.39], [-1.89, 4.43, 42.31], [-1.03, 6.67, 42.26], [-1.85, 0.89, 40.22], [-1.16, 3.35, 40.27], [-1.87, 4.41, 38.26], [-1.01, 6.65, 38.26], [-1.86, 0.87, 36.26], [-1.15, 3.32, 36.26], [-1.87, 4.41, 34.26], [-1.01, 6.65, 34.26], [-1.86, 0.87, 32.26], [-1.15, 3.32, 32.26], [-1.89, 4.45, 30.3], [-1.02, 6.7, 30.19], [-1.87, 0.95, 28.17], [-1.17, 3.38, 28.33], [-1.85, 4.43, 26.34], [-0.97, 6.69, 26.17]], "largest_force_eV_per_A": 0.087}, "notes_on_the_results": {"warnings": ["The joined cell has rearranged, moving an atom of F in GaF₃ by 2.9 Å, and another search could end elsewhere.", "The calculated cell of GaF₃ differs in shape from its measured one by over 5%, so the fit and the strains may not be the real crystal's."]}, "run_times": ["structure search with the learned potential PET-MAD and D3 (172 atoms): 747 s on 16 vCPUs (AMD EPYC).", "r²SCAN+rVV10 potentials and edges of a bulk crystal in our DFT code, 2 runs (4 to 8 atoms): 5 to 7 s each on 16 vCPUs (AMD EPYC).", "HSE06 band edges of a bulk crystal in our DFT code, 2 runs (4 to 8 atoms): 7 to 15 s each on 16 vCPUs (AMD EPYC, Intel Xeon).", "r²SCAN+rVV10 relaxation of a slab in our DFT code, 5 runs (60 to 172 atoms): 28 to 733 s each on 16 vCPUs (Intel Xeon).", "r²SCAN+rVV10 single point of a slab in our DFT code, 5 runs (60 to 172 atoms): 18 to 236 s each on 16 vCPUs (Intel Xeon)."]}